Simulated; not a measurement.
{"formula": "KRhF6", "space_group": "R-3", "property": "phonon spectrum", "method": {"name": "harmonic phonons by finite displacements in r²SCAN", "program": "The DFT code for the forces and phonopy 4.13 for the interpolation, with our own scripts for the force constants and sums", "known_error": "In our tests of r²SCAN on magnetic insulators, mostly with a U, the highest optical frequency at Γ, without any longitudinal shift, was typically 1% from the measured one and at worst 35% (17 crystals), and the entropy, which lacks the spins' part, up to 22% too low (4)."}, "notes": ["The force constants are from frozen waves at 8 distinct wavevectors, on a superlattice that is at least 9 Å across.", "Its magnetic state has less symmetry than its space group, as has any distortion that comes with it, which can split modes, and where it makes two kinds of one named point, the softer is listed.", "The LO–TO splitting is from Born charges and ε∞ found by perturbation theory with PBEsol+U, on the crystal as relaxed in PBEsol+U, with a U of 3.5 eV on Rh, so the longitudinal modes and the highest frequency are less sure than the rest.", "The optical frequencies at Γ are without the shift of the longitudinal modes.", "On a superlattice under 10 Å across the displacements may be off by 5% or more, since it has few of the long waves on which they rest.", "The sums over the modes are given whether or not the crystal survives to each temperature, and leave out anharmonicity, thermal expansion and the spins' part.", "An instability between the calculated wavevectors could be missed, as could a weak one to a uniform strain.", "The Debye temperature is that of a Debye spectrum with the same mean frequency, and can lie far from the usual one, which rests on the sound waves.", "The dispersion's lines are in the reciprocal axes of the conventional cell, and run from Γ up to the wave that doubles the primitive cell. A point with * is interpolated, which is least sure for the lowest branches, and can make a real mode imaginary. At ζ = 0 the longitudinal modes have their shift for that direction. On a superlattice under 10 Å across, a low mode with * can be off by half or more, as one was in our test of HfVGe. The moments make some equivalent directions unlike. Each line is only one of those, and its indices don't say which.", "Wavevectors q are in the reciprocal axes of the conventional cell. After ≡ comes the shortest equivalent one.", "The remaining notes are on the crystal's structure and ground state.", "r²SCAN can choose the wrong magnetic order, or give one to a crystal that really has none."], "caution": "The crystal's structure or ground state is in some doubt; see the notes after the results.", "values": {"has_imaginary_modes": false, "highest_frequency_cm-1": 698, "optical_frequencies_at_gamma_cm-1": [71, 86, 95, 95, 100, 112, 204, 225, 228, 237, 246, 268, 269, 286, 308, 389, 559, 628, 629, 639, 648], "highest_longitudinal_frequency_at_gamma_cm-1": 693, "frequencies_at_zone_boundary_cm-1": {"q = (0, 0, 3/2) ≡ (0, 1, 1/2)": [29, 61, 64, 81, 85, 86, 102, 111, 115, 186, 212, 227, 228, 230, 265, 281, 294, 317, 487, 567, 606, 638, 652, 659], "q = (1/2, 0, 1/2)": [42, 50, 54, 74, 79, 80, 98, 106, 124, 203, 208, 226, 237, 243, 266, 269, 293, 312, 406, 555, 609, 627, 648, 697], "q = (0, 1/2, 1)": [46, 48, 57, 66, 83, 94, 101, 106, 114, 189, 217, 224, 237, 238, 268, 280, 293, 310, 423, 569, 623, 627, 657, 683]}, "dispersion_cm-1": {"(ζ, 0, 0)": {"ζ = 0": [0, 0, 0, 71, 87, 95, 97, 111, 129, 204, 225, 230, 237, 246, 269, 271, 288, 308, 389, 559, 628, 632, 639, 689], "ζ = 3/8*": [27, 31, 60, 72, 78, 83, 105, 112, 116, 199, 222, 234, 236, 240, 265, 277, 290, 308, 409, 559, 624, 635, 646, 685], "ζ = 3/4*": [39, 51, 57, 67, 77, 97, 101, 105, 114, 194, 218, 227, 233, 235, 264, 280, 292, 311, 439, 559, 614, 641, 661, 673], "ζ = 9/8*": [26, 52, 57, 74, 81, 97, 101, 103, 116, 192, 211, 227, 230, 232, 265, 278, 295, 313, 451, 556, 607, 645, 664, 669], "ζ = 3/2": [47, 48, 58, 70, 84, 92, 102, 109, 115, 191, 204, 228, 229, 234, 268, 273, 297, 312, 459, 556, 606, 630, 664, 674]}, "(ζ, ζ, 0)": {"ζ = 0": [0, 0, 0, 71, 87, 95, 99, 112, 127, 204, 225, 229, 238, 246, 269, 273, 286, 308, 389, 559, 628, 629, 640, 692], "ζ = 1/6*": [16, 25, 50, 71, 78, 90, 102, 112, 121, 200, 224, 230, 238, 240, 268, 277, 288, 308, 398, 560, 626, 632, 642, 690], "ζ = 1/4*": [26, 37, 60, 68, 83, 87, 101, 111, 115, 197, 224, 230, 235, 239, 268, 278, 290, 309, 407, 562, 625, 631, 646, 688], "ζ = 1/3*": [35, 47, 54, 72, 85, 90, 98, 107, 114, 193, 223, 226, 234, 239, 268, 280, 291, 310, 415, 565, 624, 630, 652, 686], "ζ = 1/2": [46, 48, 57, 66, 83, 94, 101, 106, 114, 189, 217, 224, 237, 238, 268, 280, 293, 310, 423, 569, 623, 627, 657, 683]}, "(0, 0, ζ)": {"ζ = 0": [0, 0, 0, 71, 87, 95, 95, 100, 149, 204, 225, 229, 237, 246, 268, 269, 286, 313, 389, 559, 628, 633, 647, 688], "ζ = 3/8*": [18, 21, 51, 75, 82, 89, 97, 105, 135, 203, 223, 231, 236, 241, 267, 270, 288, 312, 392, 555, 622, 641, 654, 684], "ζ = 3/4*": [28, 38, 67, 77, 79, 91, 100, 103, 116, 198, 217, 229, 232, 235, 264, 276, 292, 311, 418, 553, 613, 650, 663, 676], "ζ = 9/8*": [23, 51, 57, 79, 82, 93, 101, 107, 115, 190, 213, 226, 229, 232, 265, 280, 295, 314, 463, 561, 607, 645, 659, 666], "ζ = 3/2": [29, 61, 64, 81, 85, 86, 102, 111, 115, 186, 212, 227, 228, 230, 265, 281, 294, 317, 487, 567, 606, 638, 652, 659]}}, "density_of_states": {"bin_width_cm-1": 40, "percent_of_modes": [3, 16, 17, 1, 3, 16, 9, 9, 0, 0, 2, 1, 0, 3, 2, 7, 7, 2]}, "mean_frequency_cm-1": 273, "mean_frequency_by_element_cm-1": {"K": 99, "Rh": 285, "F": 299}, "debye_temperature_of_the_mean_frequency_K": 523, "widest_gap_cm-1": 72, "branch_groups": [{"branches": 9, "range_cm-1": [0, 149], "kinetic_energy_percent": {"F": 51, "K": 33, "Rh": 16}}, {"branches": 5, "range_cm-1": [186, 246], "kinetic_energy_percent": {"F": 99}}, {"branches": 3, "range_cm-1": [263, 297], "kinetic_energy_percent": {"F": 87, "Rh": 13}}, {"branches": 1, "range_cm-1": [308, 317], "kinetic_energy_percent": {"F": 79, "Rh": 21}}, {"branches": 1, "range_cm-1": [389, 487], "kinetic_energy_percent": {"F": 99}}, {"branches": 1, "range_cm-1": [552, 569], "kinetic_energy_percent": {"F": 100}}, {"branches": 4, "range_cm-1": [605, 698], "kinetic_energy_percent": {"F": 78, "Rh": 22}}], "zero_point_energy_meV_per_atom": 50.7, "vibrational_free_energy_meV_per_atom": {"50 K": 50, "100 K": 46, "200 K": 29, "298 K": 4, "600 K": -113, "1000 K": -326}, "vibrational_entropy_J_per_K_mol_atoms": {"50 K": 4.3, "100 K": 10.7, "200 K": 21.1, "298 K": 28.9, "600 K": 44.5, "1000 K": 56.9}, "isochoric_heat_capacity_J_per_K_mol_atoms": {"50 K": 6.6, "100 K": 12.0, "200 K": 17.9, "298 K": 20.8, "600 K": 23.7, "1000 K": 24.5}, "isochoric_specific_heat_at_298_K_J_per_g_K": 0.65, "mean_on_site_force_constant_N_per_m": {"K": 25, "Rh": 895, "F": 145}, "rms_displacement_along_one_axis_at_298_K_Å": {"K": 0.178, "Rh": 0.134, "F": 0.184}, "rms_displacement_along_one_axis_at_0_K_Å": {"K": 0.07, "Rh": 0.042, "F": 0.075}, "rms_displacement_by_axis_at_298_K_Å": {"K": {"c": 0.158, "perpendicular to c": 0.187}, "Rh": {"c": 0.131, "perpendicular to c": 0.135}, "F": {"c": 0.196, "perpendicular to c": 0.178}}}, "structure": {"cell": {"a": 7.405, "c": 7.244}, "sites": [["K", "3a", 0, 0, 0], ["Rh", "3b", 0, 0, 0.5], ["F", "18f", 0.0639, 0.2288, 0.651]], "relaxed_in": "r²SCAN", "starting_structure": "a calculated one from the Materials Project"}, "ground_state": {"method": "r²SCAN", "program": "dft", "energy_above_hull_meV_per_atom": 0, "magnetic_order": "antiferromagnetic"}, "notes_on_the_results": {"notes": ["The zone's boundary is listed only where a wave doubles the cell. The softest mode there has 65% of its kinetic energy on F and 35% on K.", "The forces are those of its calculated antiferromagnetic order at 0 K.", "The remaining notes are on the crystal's structure and ground state.", "In its magnetic order, a distortion strains the crystal by up to 1.1% and shifts atoms by up to 0.03 Å, which is averaged out in the structure that is given.", "Without a U, the gap in r²SCAN of a compound with moments on an open d shell can be several times too narrow.", "The ground state leaves out spin–orbit coupling, which is strong on Rh, and can change or remove the moments, and with them the order and any gap."]}, "run_times": {"this_property": ["r²SCAN single point, 124 runs (spin-polarised): from 23 s (16 atoms, 300 k-points) to 3.2 min (32 atoms, 150 k-points) on 16 vCPUs (AMD EPYC), summing to 3.1 h.", "PBEsol+U single point, 4 runs (16 atoms, spin-polarised): from 9 s (24 k-points, light settings) to 17 s (48 k-points) on 4 vCPUs (AMD EPYC), summing to 55 s.", "PBEsol+U single point, 2 runs (16 atoms, spin-polarised): 18 s (160 k-points) and 23 s (192 k-points) on 16 vCPUs (AMD EPYC).", "PBEsol+U search for the lowest filling of the orbitals, 2 runs (16 atoms, 12 k-points, spin-polarised, light settings): 8 to 39 s each on 4 vCPUs (AMD EPYC).", "PBEsol+U relaxation (16 atoms, 80 k-points, spin-polarised, 8 steps): 22 s on 16 vCPUs (AMD EPYC).", "PBEsol+U single point with band energies, 2 runs (16 atoms, 160 k-points, spin-polarised): 18 s (bands at 76 k-points) and 28 s (bands at 302 k-points) on 16 vCPUs (AMD EPYC).", "PBEsol+U DFPT permittivity and Born charges with their ground state (16 atoms, 160 k-points, further k-points of its own for the field's response, spin-polarised): 1.8 min on 16 vCPUs (AMD EPYC).", "phonopy, phonon spectrum and thermal properties from given force constants (8 atoms): 5 s on 4 vCPUs (AMD EPYC).", "phonopy, phonon density of states from given force constants (8 atoms): 3 s on 4 vCPUs (AMD EPYC).", "phonopy, phonon dispersion from given force constants (8 atoms): 2 s on 4 vCPUs (AMD EPYC).", "Together these used 50 vCPU-hours."]}}